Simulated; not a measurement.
{"formula": "Rb2CeUTe4", "space_group": "P2/m", "property": "a calculation that gave no result", "of": {"calculation": "a calculation of field gradients", "settings": {"element": "Rb", "spin_orbit": false}}, "method": {"name": "a calculation of field gradients, for the crystal as relaxed in r²SCAN+rVV10", "program": "dft"}, "notes": ["The remaining notes are on the crystal's structure and ground state.", "r²SCAN leaves the 4f electron of trivalent Ce at the Fermi level, which can make an insulator a metal. A partly filled 4f shell has several states in r²SCAN, and a calculation can end in one that is up to 0.1 eV per atom above the lowest.", "A partly filled 5f shell has several states in r²SCAN, and a calculation can end in one that is up to 0.1 eV per atom above the lowest, with another gap and another ranking of the magnetic orders.", "The ground state's moments on uranium are the spins alone, without the orbital moments that spin–orbit coupling brings. The real moments on uranium, and their order, may be quite different, or they may vanish.", "Spin–orbit coupling, which is left out, splits the 5f bands of uranium, and may change the band gap markedly.", "Beside the open 4f shell of trivalent Ce, Eu or Yb, the gap in r²SCAN+rVV10 usually opens at the 4f levels, and was 4 to 8 times too narrow in our tests on five oxides.", "r²SCAN+rVV10 can choose the wrong magnetic order, or give one to a crystal that really has none."], "caution": "The crystal's structure or ground state is in some doubt; see the notes after the results.", "structure": {"cell": {"a": 8.049, "b": 4.653, "c": 8.84, "beta": 107.64}, "sites": [["Rb", "1a", 0, 0, 0], ["Rb", "1e", 0.5, 0.5, 0], ["Ce", "1f", 0, 0.5, 0.5], ["U", "1g", 0.5, 0, 0.5], ["Te", "2m", 0.2382, 0, 0.7084], ["Te", "2n", 0.2658, 0.5, 0.2925]], "relaxed_in": "r²SCAN+rVV10", "starting_structure": "a calculated one from the Alexandria database"}, "ground_state": {"method": "r²SCAN+rVV10", "program": "dft", "energy_above_hull_meV_per_atom": 6, "magnetic_order": "ferromagnetic", "kind_of_order_is_decided_in_this_method": false}, "notes_on_the_results": {"notes": ["The electrons settled in another state when they were calculated again.", "The remaining notes are on the crystal's structure and ground state.", "The magnetic order is undecided, since the states that were compared may fill their orbitals differently."]}, "run_times": {"this_calculation": ["r²SCAN+rVV10 single point with electric field gradients, 2 runs (8 atoms, 140 k-points, spin-polarised): 3.4 to 6.5 min each on 16 vCPUs (Intel Xeon)."]}}